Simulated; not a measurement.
{"formula": "Y3Pd2PtSn3", "space_group": "P-62m", "property": "orbital make-up of the electronic states", "method": {"name": "r²SCAN, with Löwdin's projections of the states", "program": "our DFT code", "known_error": "In our tests on 61 crystals, our DFT code and VASP agreed within 0.05 eV on a centre and 1 point on a share nine times in ten, but another choice of orbitals often changes a share by 10 to 60% of itself, and typically moves a centre by 0.1 eV, or by 0.3 for an early metal's d and 0.7 for a metal's p."}, "notes": ["Our DFT code projects the states on free atoms' orbitals, made orthogonal by Löwdin's method, and our own script averages over energy, so counts and shares are approximate.", "A shell's centre is the mean energy of the middle 80% of its filled states, over all its element's atoms, and its marks are the means around their 10% and 90% points. Its count includes its share of the bonds, so a formally empty shell has one too.", "Energies are from the Fermi level, and states are counted down to −12 eV, or −17 for Y 4d, Sn 5s and Sn 5p. A shell may have gaps between its marks, so its centre is a mean and needn't be a level. Weight in a distant band can pull a mark far out, and the centre too.", "Densities of states are of both spins, and are converged to about 5%, except beside narrow peaks and in dips. Those at the Fermi level are averaged over about 0.1 eV, so beside a steep edge they take in its tail.", "The rest of the states lies in shells that aren't named, such as most elements' outer s, or in no orbital, as between the atoms. Most metals' empty p shells aren't projected on, so their neighbours' counts and shares take in part of that weight.", "The d shell of Y is wide enough to take in part of the neighbours' states, so its weight in the filled states and at the Fermi level can be too high.", "These states are calculated without spin–orbit coupling, which would split Pt 5d and Sn 5p."], "structure": {"cell": {"a": 7.504, "c": 4.008}, "sites": [["Y", "3f", 0.4033, 0, 0], ["Pd", "2d", "1/3", "2/3", 0.5], ["Pt", "1a", 0, 0, 0], ["Sn", "3g", 0.7411, 0, 0.5]], "relaxed_in": "r²SCAN", "starting_structure": "a calculated one from the Open Quantum Materials Database"}, "values": {"filled_shells": {"Y 4d": {"electrons_per_atom": 2.0, "centre_eV": -2.49, "lower_mark_eV": -6.4, "upper_mark_eV": -0.4}, "Pd 4d": {"electrons_per_atom": 9.3, "centre_eV": -3.47, "lower_mark_eV": -4.3, "upper_mark_eV": -2.4}, "Pt 5d": {"electrons_per_atom": 8.9, "centre_eV": -3.97, "lower_mark_eV": -5.4, "upper_mark_eV": -2.5}, "Sn 5s": {"electrons_per_atom": 1.3, "centre_eV": -7.9, "lower_mark_eV": -9.8, "upper_mark_eV": -3.1}, "Sn 5p": {"electrons_per_atom": 2.9, "centre_eV": -2.97, "lower_mark_eV": -5.7, "upper_mark_eV": -0.6}}, "states_at_the_fermi_level_per_eV_per_atom": 0.33, "mean_states_per_eV_per_atom_in_ranges_from_the_fermi_level": {"−1.5 to 0 eV": 0.5, "−0.3 to 0 eV": 0.34, "0 to 0.3 eV": 0.31, "0 to 1.5 eV": 0.48}, "shares_at_the_fermi_level_percent": {"Y 4d": 44, "Sn 5p": 20, "Pd 4d": 8, "Pt 5d": 5, "Sn 5s": 3, "the rest": 20}, "states_at_the_fermi_level_per_eV_per_atom_of_its_element": {"Y 4d": 0.43, "Pd 4d": 0.12, "Pt 5d": 0.15, "Sn 5s": 0.027, "Sn 5p": 0.2}}, "ground_state": {"method": "r²SCAN", "program": "our DFT code", "energy_above_hull_meV_per_atom": 13, "magnetic_order": "none"}, "notes_on_the_results": {"notes": ["Within 1.5 eV of the Fermi level the density of states, per eV and atom and averaged over about 0.1 eV, is highest (0.84) at +1.10 eV. Within 1.5 eV of the Fermi level it is lowest (0.24) at +0.45 eV."]}, "run_times": {"this_property": ["Our DFT code, r²SCAN single point with density of states (9 atoms, 324 k-points, 1,600-point k-mesh for the density of states): 24 s on 16 vCPUs (AMD EPYC)."]}}